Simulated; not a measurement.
{"formula": "SmVO4", "space_group": "I4_1/amd", "property": "lattice thermal conductivity", "of": {"temperature_K": 600}, "method": {"name": "the phonons' Boltzmann equation with three-phonon, four-phonon and isotope scattering, and wave-like tunnelling between branches, on forces from r²SCAN", "program": "Our DFT code, phono3py 4.13 and FourPhonon 1.3, with our own scripts for the force constants", "known_error": "In our test of r²SCAN near 300 K on 7 crystals with such strongly damped phonons, it was typically a factor of 1.4 from the measured value, and mostly too low."}, "notes": ["The conductivity is a mean over directions, for the perfect lattice as it is at 0 K, whether or not that survives to this temperature.", "The force constants were fitted to the forces in 76 randomly displaced supercells, with Born charges found by perturbation theory in our DFT code with r²SCAN.", "The strongest bonds set the cubic forces' share, which says little of a loosely held atom.", "The carriers' medians are weighted by the heat that each mode carries, and that of the free path needn't be the product of the other two. These medians follow whichever modes still carry the heat, so more scattering can raise them.", "Branches are counted from the lowest at each wavevector.", "The phonons' mesh has 686 wavevectors, and a listed mode's share of the heat is that of all its equivalent wavevectors together. The modes nearest Γ also stand for the longer waves that the mesh misses, so their shares, and those of the lowest frequencies, depend on the mesh.", "Tunnelling between branches is in the conductivity, and is left out of the shares of the heat and of the medians.", "The 4f levels of Sm, which scatter phonons and hold heat in a real crystal, are left out.", "Wavevectors q are in the reciprocal axes of the conventional cell.", "Our tests of these vibrations against measurement had no crystal with a partly filled 4f shell in the core.", "The remaining notes are on the crystal's structure and ground state.", "Sm is calculated as trivalent, with its 4f electrons held in the core, so their moment and levels are left out. Its PAW file is pslibrary's, regenerated with an added f projector that was set by agreement with VASP.", "Sm's empty 4f level may really lie below the conduction band, and narrow the gap.", "The gap in r²SCAN is usually too narrow, unless a real 4f level lies inside it."], "caution": "Some of these results are doubtful; see the notes after them.", "values": {"conductivity_W_per_m_K": 4.4, "conductivity_by_axis_W_per_m_K": {"a": 4.0, "b": 4.0, "c": 5.2}, "isotopically_pure_conductivity_W_per_m_K": 4.4, "conductivity_in_100_nm_grains_W_per_m_K": 3.5, "conductivity_by_axis_within_one_100_nm_grain_W_per_m_K": {"a": 3.2, "b": 3.2, "c": 4.2}, "frequency_below_which_heat_is_carried_in_100_nm_grains_cm-1": {"50%": 72, "90%": 309}, "percent_of_heat_by_the_lowest_three_branches_in_100_nm_grains": 73, "lattice_thermal_diffusivity_mm2_per_s": 1.6, "isochoric_heat_capacity_MJ_per_m3_K": 2.69, "heat_carriers": {"median_free_path_nm": 19, "median_speed_km_per_s": 3.3, "median_lifetime_ps": 5.3, "percent_of_heat_capacity_that_carries_half_the_heat": 1.2}, "frequency_below_which_heat_is_carried_cm-1": {"50%": 63, "90%": 180}, "percent_of_heat_by_frequency_cm-1": {"0 to 50": 33, "50 to 100": 43, "100 to 150": 9, "150 to 200": 5, "200 to 250": 0, "250 to 300": 1, "300 to 350": 3, "350 to 400": 1, "over 400": 5}, "percent_of_heat_by_branch": {"1": 35, "2": 27, "3": 17, "4": 1, "5": 2, "6": 2, "7 to 36": 16}, "modes_that_carry_the_most_heat": [{"branch": 3, "at": "q = (1/7, 0, 1/7)", "equivalent_wavevectors": 8, "frequency_cm-1": 66, "speed_km_per_s": 6.7, "lifetime_ps": 7.0, "percent_of_heat": 3.6}, {"branch": 2, "at": "q = (1/7, 0, 0)", "equivalent_wavevectors": 4, "frequency_cm-1": 19, "speed_km_per_s": 2.9, "lifetime_ps": 59, "percent_of_heat": 3.0}, {"branch": 3, "at": "q = (1/7, 0, 0)", "equivalent_wavevectors": 4, "frequency_cm-1": 44, "speed_km_per_s": 6.4, "lifetime_ps": 11, "percent_of_heat": 2.8}, {"branch": 1, "at": "q = (1/7, 0, 1/7)", "equivalent_wavevectors": 8, "frequency_cm-1": 24, "speed_km_per_s": 2.7, "lifetime_ps": 31, "percent_of_heat": 2.6}, {"branch": 3, "at": "q = (1/7, 1/7, 1/7)", "equivalent_wavevectors": 8, "frequency_cm-1": 72, "speed_km_per_s": 6.2, "lifetime_ps": 5.9, "percent_of_heat": 2.3}, {"branch": 2, "at": "q = (1/7, 0, 1/7)", "equivalent_wavevectors": 8, "frequency_cm-1": 41, "speed_km_per_s": 4.2, "lifetime_ps": 11, "percent_of_heat": 2.3}, {"branch": 1, "at": "q = (2/7, 1/7, 1/7)", "equivalent_wavevectors": 16, "frequency_cm-1": 47, "speed_km_per_s": 4.1, "lifetime_ps": 8.1, "percent_of_heat": 2.2}, {"branch": 1, "at": "q = (1/7, 0, 0)", "equivalent_wavevectors": 4, "frequency_cm-1": 10, "speed_km_per_s": 1.5, "lifetime_ps": 160, "percent_of_heat": 2.2}], "heat_capacity_weighted_anharmonic_linewidth_percent_of_frequency": 4.1, "cubic_forces_at_classical_thermal_displacements_percent_of_harmonic": 19, "four_phonon_percent_of_heat_carrying_phonons_scattering": 13, "tunnelling_percent_of_conductivity": 10}, "structure": {"origin_choice": 2, "cell": {"a": 7.271, "c": 6.369}, "sites": [["Sm", "4a", 0, 0.75, 0.125], ["V", "4b", 0, 0.25, 0.375], ["O", "16h", 0, 0.069, 0.204]], "relaxed_in": "r²SCAN", "starting_structure": "a measured one from the Crystallography Open Database"}, "ground_state": {"method": "r²SCAN", "program": "our DFT code", "energy_above_hull_meV_per_atom": 0, "magnetic_order_without_4f_moments": "none"}, "notes_on_the_results": {"notes": ["The conductivity would be 17% higher without four-phonon scattering, and 1% higher in the relaxation-time approximation.", "Our own correction for the longest sound waves, which phono3py's mesh samples poorly, gives 10% of the conductivity.", "The grains' walls are taken to scatter every phonon. The conductivity in grains includes 0.44 W/(m K) of tunnelling, which was calculated again with the walls' scattering added to the modes' widths. The values by axis within one grain include tunnelling.", "Tunnelling isn't calculated again for the mean values without four-phonon scattering and with one isotope of each element, but is held at 0.44 W/(m K).", "By the fitted force constants, the lowest optical mode at Γ is 86 cm⁻¹, moving the atoms mostly perpendicular to c, with 100% of its kinetic energy on O; and the lowest mode of the waves that double the cell, at the zone-boundary point q = (0, 0, 1), is 43 cm⁻¹, moving the atoms mostly perpendicular to c, with 62% of its kinetic energy on Sm, 20% on O and 18% on V. A mode can be low because its atoms are heavy, so these shares needn't show which atom is held most loosely.", "At 600 K its phonons are strongly damped. Heat then also shifts their frequencies, which is left out, and can change the value by a third or more.", "A separate calculation of its harmonic spectrum, by frozen waves, found no imaginary mode at its own wavevectors."]}, "run_times": {"this_property": ["Drawing of randomly displaced supercells: 1 s on 4 vCPUs (Intel Xeon).", "Our DFT code, r²SCAN single point, 66 runs: from 11 s (36 atoms, 4 k-points) to 52 s (48 atoms, 2×2×2 k-mesh) on 4 vCPUs, summing to 27 min.", "Our DFT code, r²SCAN single point, 14 runs (60 atoms): from 13 s (9 k-points) to 19 s (2×2×2 k-mesh) on 16 vCPUs (AMD EPYC), summing to 3.5 min.", "Our DFT code, r²SCAN DFPT permittivity and Born charges with their ground state (12 atoms, 4×4×4 k-mesh): 38 s on 16 vCPUs (AMD EPYC).", "phono3py and FourPhonon, phonon Boltzmann transport with three-phonon scattering and randomly sampled four-phonon processes, after a fit of force constants to given forces (12 atoms, 686 three-phonon q-points): 2.3 min on 16 vCPUs (Intel Xeon).", "Together these used 3.5 vCPU-hours."]}}